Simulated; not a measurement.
{"series": "Ions by the loss of OiPr from Se(OiPr)X, in the gas", "what_changes": "the ligand X", "about": "These values are gathered from the members' own records, and the series may have further members that aren't given here. A pair of members is compared in the methods that have both. The methods disagree on it if two put it in opposite orders, each by more than any stated margin, and it's otherwise too close to tell if one is within that margin. Signs are counted likewise. A percentage is null where the mean size is within the margin. Agreement between methods doesn't show that they're right.", "quantities": [{"quantity": "the threshold at 0 K of dissociative attachment, with the electron on what is lost, in eV", "methods_and_checks": ["A threshold is the least energy that an electron has to bring for the parts at rest, with no barrier or resonance calculated, and a negative one means that the step gives out energy. Single points in PySCF, in a triple-zeta basis with diffuse functions (quadruple zeta for CCSD(T)), on ωB97X-D3(BJ) structures, with a shared spin–orbit shift and, unless the value is vertical, zero-point energy. A member may never have been made. Each ion has the lowest form that any start reached. Other isomers weren't searched for, and may lie lower. Thresholds of attachment aren't checked against measurements."], "members": [{"member": "e⁻ + SeH(OiPr) → SeH + OiPr⁻ (X = H)", "ωB97M-V": 0.43, "PBE0-D3(BJ)": 0.48, "r²SCAN-D4": 0.38, "B2GP-PLYP-D3(BJ)": 0.43, "CCSD(T)": 0.45}, {"member": "e⁻ + SeCl(OiPr) → SeCl + OiPr⁻ (X = Cl)", "ωB97M-V": 0.63, "PBE0-D3(BJ)": 0.67, "r²SCAN-D4": 0.61, "B2GP-PLYP-D3(BJ)": 0.66, "CCSD(T)": 0.68}, {"member": "e⁻ + Se(NH2)(OiPr) → Se(NH2) + OiPr⁻ (X = NH2, amido)", "ωB97M-V": 0.53, "PBE0-D3(BJ)": 0.54, "r²SCAN-D4": 0.45, "B2GP-PLYP-D3(BJ)": 0.53, "CCSD(T)": 0.58}, {"member": "e⁻ + Se(OH)(OiPr) → Se(OH) + OiPr⁻ (X = OH, hydroxo)", "ωB97M-V": 0.73, "PBE0-D3(BJ)": 0.76, "r²SCAN-D4": 0.69, "B2GP-PLYP-D3(BJ)": 0.74, "CCSD(T)": 0.78}, {"member": "e⁻ + Se(OiPr)2 → Se(OiPr) + OiPr⁻ (X = OiPr, isopropoxo)", "ωB97M-V": 0.72, "PBE0-D3(BJ)": 0.73, "r²SCAN-D4": 0.64, "B2GP-PLYP-D3(BJ)": 0.71, "CCSD(T)": 0.78}], "agreement": {"margin": 0.05, "all methods": {"on_each_member's_sign": {"agree": 5, "disagree": 0}, "on_each_pair's_order": {"agree": 8, "disagree": 0, "too_close_to_tell": 2}}, "PBE0-D3(BJ) against ωB97M-V": {"on_each_member's_sign": {"agree": 5, "disagree": 0}, "on_each_pair's_order": {"agree": 9, "disagree": 0, "too_close_to_tell": 1}, "mean_difference": 0.028, "mean_absolute_difference_as_percent_of_the_mean_size": 4.6, "mean_absolute_difference_in_changes_between_members_as_percent_of_their_mean_size": 13.9}, "r²SCAN-D4 against ωB97M-V": {"on_each_member's_sign": {"agree": 5, "disagree": 0}, "on_each_pair's_order": {"agree": 8, "disagree": 0, "too_close_to_tell": 2}, "mean_difference": -0.054, "mean_absolute_difference_as_percent_of_the_mean_size": 8.9, "mean_absolute_difference_in_changes_between_members_as_percent_of_their_mean_size": 20.3}, "B2GP-PLYP-D3(BJ) against ωB97M-V": {"on_each_member's_sign": {"agree": 5, "disagree": 0}, "on_each_pair's_order": {"agree": 8, "disagree": 0, "too_close_to_tell": 2}, "mean_difference": 0.006, "mean_absolute_difference_as_percent_of_the_mean_size": 1.6, "mean_absolute_difference_in_changes_between_members_as_percent_of_their_mean_size": 11.4}, "CCSD(T) against ωB97M-V": {"on_each_member's_sign": {"agree": 5, "disagree": 0}, "on_each_pair's_order": {"agree": 9, "disagree": 0, "too_close_to_tell": 1}, "mean_difference": 0.046, "mean_absolute_difference_as_percent_of_the_mean_size": 7.6, "mean_absolute_difference_in_changes_between_members_as_percent_of_their_mean_size": 10.1}}}, {"quantity": "the threshold at 0 K of dissociative ionisation, in eV", "methods_and_checks": ["A threshold is the least energy that an electron has to bring for the parts at rest, with no barrier or resonance calculated, and a negative one means that the step gives out energy. Single points in PySCF, in a triple-zeta basis with diffuse functions (quadruple zeta for CCSD(T)), on ωB97X-D3(BJ) structures, with a shared spin–orbit shift and, unless the value is vertical, zero-point energy. A member may never have been made. Each ion has the lowest form that any start reached. Other isomers weren't searched for, and may lie lower. The check that follows covers only the members that are marked as within it. On 16 measured thresholds of dissociative ionisation (of halomethanes, three hydrides and three carbonyls), ωB97M-V is off by a mean of 0.25 eV (2.1%), which passes the limit of 3% that was set beforehand, as do its trends."], "members": [{"member": "e⁻ + SeH(OiPr) → SeH⁺ + OiPr + 2 e⁻ (X = H)", "ωB97M-V": 11.93, "PBE0-D3(BJ)": 11.88, "r²SCAN-D4": 11.87, "B2GP-PLYP-D3(BJ)": 11.93, "CCSD(T)": 12.02}, {"member": "e⁻ + SeCl(OiPr) → SeCl⁺ + OiPr + 2 e⁻ (X = Cl)", "ωB97M-V": 11.69, "PBE0-D3(BJ)": 11.58, "r²SCAN-D4": 11.52, "B2GP-PLYP-D3(BJ)": 11.71, "CCSD(T)": 11.83}, {"member": "e⁻ + Se(NH2)(OiPr) → Se(NH2)⁺ + OiPr + 2 e⁻ (X = NH2, amido)", "note": "In ωB97M-V, Se(NH2)⁺ is a mixture of spins (⟨S²⟩ is 0.27, against 0.00 for a pure singlet), and no energy is corrected for that.", "ωB97M-V": 10.79, "PBE0-D3(BJ)": 10.76, "r²SCAN-D4": 10.72, "B2GP-PLYP-D3(BJ)": 10.86, "CCSD(T)": 10.89}, {"member": "e⁻ + Se(OH)(OiPr) → Se(OH)⁺ + OiPr + 2 e⁻ (X = OH, hydroxo)", "ωB97M-V": 11.59, "PBE0-D3(BJ)": 11.48, "r²SCAN-D4": 11.44, "B2GP-PLYP-D3(BJ)": 11.6, "CCSD(T)": 11.75}, {"member": "e⁻ + Se(OiPr)2 → Se(OiPr)⁺ + OiPr + 2 e⁻ (X = OiPr, isopropoxo)", "ωB97M-V": 10.84, "PBE0-D3(BJ)": 10.68, "r²SCAN-D4": 10.57, "B2GP-PLYP-D3(BJ)": 10.79, "CCSD(T)": 11.03}], "agreement": {"margin": 0.05, "all methods": {"on_each_member's_sign": {"agree": 5, "disagree": 0}, "on_each_pair's_order": {"agree": 9, "disagree": 1}}, "PBE0-D3(BJ) against ωB97M-V": {"on_each_member's_sign": {"agree": 5, "disagree": 0}, "on_each_pair's_order": {"agree": 9, "disagree": 0, "too_close_to_tell": 1}, "mean_difference": -0.092, "mean_absolute_difference_as_percent_of_the_mean_size": 0.8, "mean_absolute_difference_in_changes_between_members_as_percent_of_their_mean_size": 10.2}, "r²SCAN-D4 against ωB97M-V": {"on_each_member's_sign": {"agree": 5, "disagree": 0}, "on_each_pair's_order": {"agree": 9, "disagree": 0, "too_close_to_tell": 1}, "mean_difference": -0.144, "mean_absolute_difference_as_percent_of_the_mean_size": 1.3, "mean_absolute_difference_in_changes_between_members_as_percent_of_their_mean_size": 16.6}, "B2GP-PLYP-D3(BJ) against ωB97M-V": {"on_each_member's_sign": {"agree": 5, "disagree": 0}, "on_each_pair's_order": {"agree": 9, "disagree": 0, "too_close_to_tell": 1}, "mean_difference": 0.01, "mean_absolute_difference_as_percent_of_the_mean_size": 0.3, "mean_absolute_difference_in_changes_between_members_as_percent_of_their_mean_size": 8.3}, "CCSD(T) against ωB97M-V": {"on_each_member's_sign": {"agree": 5, "disagree": 0}, "on_each_pair's_order": {"agree": 9, "disagree": 0, "too_close_to_tell": 1}, "mean_difference": 0.136, "mean_absolute_difference_as_percent_of_the_mean_size": 1.2, "mean_absolute_difference_in_changes_between_members_as_percent_of_their_mean_size": 8.3}}}, {"quantity": "the threshold at 0 K of dissociative attachment, with the electron on what remains, in eV", "methods_and_checks": ["A threshold is the least energy that an electron has to bring for the parts at rest, with no barrier or resonance calculated, and a negative one means that the step gives out energy. Single points in PySCF, in a triple-zeta basis with diffuse functions (quadruple zeta for CCSD(T)), on ωB97X-D3(BJ) structures, with a shared spin–orbit shift and, unless the value is vertical, zero-point energy. A member may never have been made. Each ion has the lowest form that any start reached. Other isomers weren't searched for, and may lie lower. Thresholds of attachment aren't checked against measurements."], "members": [{"member": "e⁻ + SeH(OiPr) → SeH⁻ + OiPr (X = H)", "ωB97M-V": 0.08, "PBE0-D3(BJ)": 0.02, "r²SCAN-D4": -0.07, "B2GP-PLYP-D3(BJ)": 0.14, "CCSD(T)": 0.15}, {"member": "e⁻ + SeCl(OiPr) → SeCl⁻ + OiPr (X = Cl)", "ωB97M-V": -0.04, "PBE0-D3(BJ)": -0.04, "r²SCAN-D4": -0.06, "B2GP-PLYP-D3(BJ)": 0.06, "CCSD(T)": 0.07}, {"member": "e⁻ + Se(NH2)(OiPr) → Se(NH2)⁻ + OiPr (X = NH2, amido)", "ωB97M-V": 0.94, "PBE0-D3(BJ)": 0.91, "r²SCAN-D4": 0.84, "B2GP-PLYP-D3(BJ)": 1.0, "CCSD(T)": 1.0}, {"member": "e⁻ + Se(OH)(OiPr) → Se(OH)⁻ + OiPr (X = OH, hydroxo)", "ωB97M-V": 0.75, "PBE0-D3(BJ)": 0.72, "r²SCAN-D4": 0.68, "B2GP-PLYP-D3(BJ)": 0.82, "CCSD(T)": 0.83}, {"member": "e⁻ + Se(OiPr)2 → Se(OiPr)⁻ + OiPr (X = OiPr, isopropoxo)", "ωB97M-V": 0.64, "PBE0-D3(BJ)": 0.61, "r²SCAN-D4": 0.57, "B2GP-PLYP-D3(BJ)": 0.73, "CCSD(T)": 0.75}], "agreement": {"margin": 0.05, "all methods": {"on_each_member's_sign": {"agree": 3, "disagree": 2}, "on_each_pair's_order": {"agree": 9, "disagree": 0, "too_close_to_tell": 1}}, "PBE0-D3(BJ) against ωB97M-V": {"on_each_member's_sign": {"agree": 3, "disagree": 0, "too_close_to_tell": 2}, "on_each_pair's_order": {"agree": 10, "disagree": 0}, "mean_difference": -0.03, "mean_absolute_difference_as_percent_of_the_mean_size": 6.1, "mean_absolute_difference_in_changes_between_members_as_percent_of_their_mean_size": 4.6}, "r²SCAN-D4 against ωB97M-V": {"on_each_member's_sign": {"agree": 3, "disagree": 1, "too_close_to_tell": 1}, "on_each_pair's_order": {"agree": 9, "disagree": 0, "too_close_to_tell": 1}, "mean_difference": -0.082, "mean_absolute_difference_as_percent_of_the_mean_size": 16.7, "mean_absolute_difference_in_changes_between_members_as_percent_of_their_mean_size": 11.0}, "B2GP-PLYP-D3(BJ) against ωB97M-V": {"on_each_member's_sign": {"agree": 4, "disagree": 0, "too_close_to_tell": 1}, "on_each_pair's_order": {"agree": 10, "disagree": 0}, "mean_difference": 0.076, "mean_absolute_difference_as_percent_of_the_mean_size": 15.5, "mean_absolute_difference_in_changes_between_members_as_percent_of_their_mean_size": 4.2}, "CCSD(T) against ωB97M-V": {"on_each_member's_sign": {"agree": 4, "disagree": 0, "too_close_to_tell": 1}, "on_each_pair's_order": {"agree": 10, "disagree": 0}, "mean_difference": 0.086, "mean_absolute_difference_as_percent_of_the_mean_size": 17.6, "mean_absolute_difference_in_changes_between_members_as_percent_of_their_mean_size": 5.3}}}]}